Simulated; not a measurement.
{"formula": "ThTl3", "space_group": "Pm-3m", "property": "electric field gradients and quadrupole couplings", "method": {"name": "r²SCAN", "program": "dft", "known_error": "In our tests on 74 crystals, 83 quadrupole couplings of various elements lay typically 10% from the measured ones, and within 25% four times in five, though small ones can be far off."}, "notes": ["The gradients are for atoms at rest. Vzz is the tensor's principal value of largest size.", "Spin–orbit coupling is left out, which can move the gradients at and beside Th and Tl. In our tests it moved some heavy elements' by next to nothing, and Bi's in Bi₂Se₃ by over half.", "We haven't compared a gradient at Tl with measurement, so the known error doesn't cover it."], "values": {"sites": {"Th": {"Vzz_1e21_V_per_m2": 0.0}, "Tl": {"Vzz_1e21_V_per_m2": 35.9, "asymmetry": 0.0, "Vzz_axis": "along ⟨100⟩"}}}, "structure": {"cell": {"a": 4.805}, "sites": [["Th", "1a", 0, 0, 0], ["Tl", "3c", 0, 0.5, 0.5]], "relaxed_in": "r²SCAN", "starting_structure": "a calculated one from the Materials Project"}, "ground_state": {"method": "r²SCAN", "program": "dft", "energy_above_hull_meV_per_atom": 0, "magnetic_order": "none"}, "notes_on_the_results": {"notes": ["Among the atoms of Tl, Vzz lies along 3 different directions.", "By Löwdin's projections, Tl's p orbital along the axis of Vzz holds 0.48 electrons, and the two across it 0.68 each on average. These counts move charge from anions to cations, so they compare only between sites with like neighbours, and to about 0.03 electron. In our tests such counts followed large changes of a gradient, but not always those of about 10%."]}, "run_times": {"this_property": ["r²SCAN single point with electric field gradients, 2 runs (4 atoms): 9 s (3,456 k-points) and 17 s (9,826 k-points) on 4 vCPUs (AMD EPYC).", "r²SCAN single point (4 atoms, 2,048 k-points): 9 s on 4 vCPUs (AMD EPYC).", "Together these used 2.3 vCPU-minutes."]}}